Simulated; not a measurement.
{"formula": "CaSnO3", "space_group": "R-3", "property": "point defect", "of": {"defect": "Al on Sn's site"}, "method": {"name": "r²SCAN supercell at one k-point, searched from several starting structures in PBEsol, relaxed in VASP, given its energies by single points in our DFT code, corrected for its size, and set against HSE06's band edges", "program": "VASP 6.6.1 for the supercells' structures, with our DFT code for their energies, our DFT code for the band edges and the permittivity, and pydefect 0.10.1 for the correction", "known_error": "Twenty-four acceptors' levels were 0.26 eV from measured ones on average, and mostly too deep; formation energies were 0.5 eV off for Schottky and Frenkel pairs, nearly all in halides, and a like calculation of neutral oxygen vacancies was 0.8 eV off. All those tests but the oxygen vacancies' had VASP's energies for the supercells, and not our DFT code's. The cells weren't relaxed again in our DFT code, which would usually change the energies only slightly."}, "notes": ["O₂ is taken as no richer than at 1000 K and 1 bar, and all else is at 0 K.", "The remaining notes are on the crystal's structure and ground state.", "A real form can lie above another if it is made at high pressure or temperature. DFT can also misrank two forms, as r²SCAN puts rutile above anatase, and hcp Co above bcc.", "The gap in r²SCAN is typically 20 to 30% too narrow, by our tests."], "caution": "Some of these results are doubtful; see the notes after them.", "values": {"host_band_gap_eV": 4.79, "stable_charges": null, "transition_levels": [{"charges": "+2/+1", "above_valence_band_eV": null, "below_conduction_band_eV": null}], "formation_energy_with_fermi_level_at_valence_band_top_eV": {"+2": 1.14, "+1": null}, "formation_energy_with_fermi_level_in_mid_gap_eV": null, "growth_for_these_energies": {"favours_the_defect": "most", "chemical_potentials_from_elements_at_0_K_eV": {"Al": -6.83, "Sn": -3.54}, "in_equilibrium_with": ["O₂ gas at 1000 K and 1 bar", "solid Ca₂SnO₄ from the Materials Project", "solid Ca₂Al₂Sn₂O₉ from the Materials Project"]}, "unpaired_electrons": {"+2": 1}}, "structure": {"cell": {"a": 5.502, "c": 15.3}, "sites": [["Ca", "6c", 0, 0, 0.1376], ["Sn", "6c", 0, 0, 0.3456], ["O", "18f", 0.0195, 0.3885, 0.924]], "relaxed_in": "r²SCAN", "starting_structure": "a measured one from the Crystallography Open Database"}, "ground_state": {"method": "r²SCAN", "program": "our DFT code", "energy_above_hull_meV_per_atom": 13, "magnetic_order": "none"}, "notes_on_the_results": {"notes": ["Charges from +3 to −1 were calculated, in a supercell of 60 atoms whose images lie 9.8 Å apart. There, at one mean-value k-point, away from Γ, VASP relaxed 14 defect structures with PBEsol, and then, with r²SCAN, the best at each charge that the defect held. A relaxation stops, often at its first step in the second functional, once it is predicted to gain under 4 meV more in the first or 8 meV in the second, and that gain is counted. One that runs out of steps may have up to 50 meV left. The size correction (after Kumagai and Oba) uses a static permittivity of 10.1.", "Aligned by the mean electrostatic potential, HSE06's valence-band top lies 0.77 eV below r²SCAN's, and its conduction-band bottom 0.23 eV above r²SCAN's, whose gap is 3.80 eV with the supercell's settings. These values leave out spin–orbit coupling, which hardly changes the ground state's gap. Unless it is said below, a deep level stays put while those edges move, so its depth changes by that edge's shift.", "The formation energies and levels are from single points in our DFT code with r²SCAN, at the same k-point, on the structures that VASP relaxed: the perfect cell's and the defect's at charges of +3, +2, +1, 0 and −1, and also as the trapped hole distorts it. The elements' energies are our DFT code's too, as the chemical potentials are. The structures, the spins, the orbitals that decide which states count and the relaxation that follows a capture are VASP's. So are r²SCAN's own gap and band edges above.", "The level (+2/+1) isn't given: a further electron may well be held like the one before it, but this method can't show how deeply.", "At a charge of −1, it has 6 O at 1.93 to 2.04 Å, where Sn had 6 O at 2.06 to 2.12 Å. At a charge of +2, with one unpaired electron and 76% of the atoms' spin on three O, it has 5 O at 1.77 to 1.94 Å, where Sn had 6 O at 2.06 to 2.12 Å (of which 1 O is now 2.71 Å away), and lies 0.6 Å off the site, and one O atom has moved 1.4 Å off its site. At a charge of 0 the defect has the localised hole. It is shared by two O, which close from 2.60 to 2.28 Å and hold 47% and 42% of its orbital.", "The following capture's numbers are only for information, and aren't settled, since the energy of one of its two charges isn't. At a charge of 0 the defect can capture an electron from the conduction-band bottom, which frees 3.02 eV. The atoms then move, by 2.5 amu^½ Å in mass-weighted distance, and give 1.44 eV to phonons, so the emission peaks at 1.58 eV. Of that relaxation, 0.36 eV is the correction for the cell's size, mostly for the ions' polarisation beyond it. The motion and its forces are only those within the cell. By the forces that set off that motion, the phonons' mean energy is 63 meV, and so the Huang–Rhys factor is 23. That makes the band 0.71 eV wide at half its height in the cold, and 0.77 eV at 300 K. The two states' parabolas cross 0.43 eV up, which is the classical barrier to capture without light. Any error in HSE06's gap passes into these energies.", "These further numbers aren't settled. A state at a charge of +1 isn't counted, since this method can't put a further, loosely held hole on the same footing as the trapped first one. If it is counted, then by r²SCAN's own states, at +3, +2, +1, 0 and −1, without the trapped one, (+2/+1) lies 0.79 eV above the valence-band top, and (+1/0) lies 0.86 eV above the valence-band top.", "Whether a charge more negative than +1 is stable isn't known, since that turns on an energy that this method can't give.", "These numbers aren't settled, and are only for information. The charges that came out stable are +2, 0 and −1. With the Fermi level at the valence-band top, the formation energy came out at 5.72 eV or less at a charge of +1, 2.32 eV at 0 and 4.10 eV at −1. A bound isn't a run's energy, but that of the next charge with a weakly bound carrier added. A localised carrier's energy is from an orbital of the distorted cell without it, and moves with its band edge from r²SCAN to HSE06. Counted from the valence-band top, the runs put the level (+2/0) at 0.59 eV and the level (0/−1) at 1.77 eV. In mid-gap the formation energy came out at 1.70 eV.", "Only the nearest neighbours are listed, so longer bonds may be left out. HSE06 often makes so wide a gap too narrow, by a few tenths of an eV or, in the widest, by over 2 eV, so levels may lie further from one edge or both than is given, and one just inside the true gap may be missed. The edges' error also passes into the formation energies of charged states, and of those with a shallow or localised carrier.", "The remaining notes are on the crystal's structure and ground state.", "The crystal lies 13 meV per atom above another structure of this formula, a measured one (COD 9015404) in space group Pnma."]}, "run_times": {"this_property": ["Our DFT code, HSE06 single point with band energies (10 atoms, 50 k-points, bands at 2 k-points): 24 s on 16 vCPUs (AMD EPYC).", "Our DFT code, r²SCAN single point with band energies, 2 runs (10 atoms, 196 k-points): 8 s (bands at 4 k-points) and 12 s (bands at 16 k-points) on 4 vCPUs.", "Our DFT code, r²SCAN DFPT Γ-point phonons, permittivity and Born charges with their ground state (10 atoms, 4×4×4 k-mesh, further k-points of its own for the field's response): 13 s on 16 vCPUs (AMD EPYC).", "pydefect, finite-size charge corrections, 25 runs: 1 to 2 s each on 4 vCPUs (AMD EPYC), summing to 45 s.", "Our DFT code, r²SCAN single point, 7 runs (60 atoms, 1 k-point): from 21 s (charged cell) to 1.8 min (spin-polarised, charged cell) on 4 vCPUs (Intel Xeon), summing to 6.8 min.", "Its runs, timed or not, include those on the perfect crystal, and any on an element, but not those behind its hull of competing phases."]}}